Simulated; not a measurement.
{"formula": "La2Ag5Zn5", "space_group": "Pmmm", "property": "plasma frequency and Fermi velocity", "method": {"name": "r²SCAN", "program": "The DFT code and BoltzTraP2 26.3.1", "known_error": "In our tests on 28 metals, its plasma frequencies missed the measured ones by 13% in the median and were mostly too high, most of all in the magnets Fe and FeSn, at 1.7 and 2.6 times the measured."}, "notes": ["BoltzTraP2 interpolated the bands from 1034 irreducible k-points. The sums over the Fermi surface are at 300 K, without spin–orbit coupling. The plasma frequency is Drude's, unscreened. All electrons are taken to have one mean free path λ, which isn't calculated. Correlations that make electrons heavier are left out."], "structure": {"cell": {"a": 4.311, "b": 5.681, "c": 9.579}, "sites": [["La", "1a", 0, 0, 0], ["La", "1g", 0, 0.5, 0.5], ["Ag", "1d", 0.5, 0, 0.5], ["Ag", "4v", 0.5, 0.2505, 0.2433], ["Zn", "1f", 0.5, 0.5, 0], ["Zn", "2q", 0, 0, 0.3343], ["Zn", "2r", 0, 0.5, 0.1564]], "relaxed_in": "r²SCAN", "starting_structure": "a calculated one from the Alexandria database"}, "values": {"plasma_frequency_eV": 4.34, "rms_fermi_velocity_1e5_m_per_s": 5.25, "resistivity_times_mean_free_path_1e-16_ohm_m2": 14.7, "lowest_plasma_frequency_eV": 3.35, "highest_plasma_frequency_eV": 5.78, "resistivity_times_mean_free_path_along_best_axis_1e-16_ohm_m2": 8.77, "resistivity_times_mean_free_path_along_worst_axis_1e-16_ohm_m2": 23.5}, "ground_state": {"method": "r²SCAN", "program": "dft", "energy_above_hull_meV_per_atom": 23, "magnetic_order": "none"}, "notes_on_the_results": {"notes": ["The plasma frequency is 5.78 eV along a, 3.46 along b and 3.35 along c, with a root mean square of 4.34. On their own k-mesh, these sums have 0.51 states per eV and atom at the Fermi level.", "The resistivity times λ is 8.77 × 10⁻¹⁶ Ω m² along a, 20.8 along b and 23.5 along c, with a harmonic mean of 14.7.", "The remaining notes are on the crystal's structure and ground state.", "Another structure of this formula, one from Alexandria in space group Pmmm too but with its atoms arranged differently, lies 19 meV per atom below the crystal."]}, "run_times": {"this_property": ["r²SCAN single point with band energies, 7 runs (12 atoms, 180 k-points): from 17 s (bands at 72 k-points) to 49 s (bands at 1,034 k-points) on 16 vCPUs (Intel Xeon), summing to 3.8 min.", "BoltzTraP2, band interpolation and Boltzmann transport, 4 runs (12 atoms, 8 bands): from 3 s (72 irreducible k-points) to 10 s (1,034 irreducible k-points) on 4 vCPUs (AMD EPYC), summing to 22 s.", "Together these used 62 vCPU-minutes."]}}